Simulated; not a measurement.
{"formula": "Nb3Ru5B2", "space_group": "P4/mbm", "property": "orbital make-up of the electronic states", "method": {"name": "r²SCAN, with Löwdin's projections of the states", "program": "our DFT code", "known_error": "In our tests on 61 crystals, our DFT code and VASP agreed within 0.05 eV on a centre and 1 point on a share nine times in ten, but another choice of orbitals often changes a share by 10 to 60% of itself, and typically moves a centre by 0.1 eV, or by 0.3 for an early metal's d and 0.7 for a metal's p."}, "notes": ["Our DFT code projects the states on free atoms' orbitals, made orthogonal by Löwdin's method, and our own script averages over energy, so counts and shares are approximate.", "A shell's centre is the mean energy of the middle 80% of its filled states, over all its element's atoms, and its marks are the means around their 10% and 90% points. Its count includes its share of the bonds, so a formally empty shell has one too.", "Energies are from the Fermi level, and states are counted down to −12 eV, or −17 for Nb 4d and B 2p. A shell may have gaps between its marks, so its centre is a mean and needn't be a level. Weight in a distant band can pull a mark far out, and the centre too.", "Densities of states are of both spins, and are converged to about 5%, except beside narrow peaks and in dips. Those at the Fermi level are averaged over about 0.1 eV, so beside a steep edge they take in its tail.", "The rest of the states lies in shells that aren't named, such as most elements' outer s, or in no orbital, as between the atoms. Most metals' empty p shells aren't projected on, so their neighbours' counts and shares take in part of that weight."], "structure": {"cell": {"a": 9.407, "c": 2.999}, "sites": [["Nb", "2a", 0, 0, 0], ["Nb", "4g", 0.1762, 0.6762, 0], ["Ru", "2c", 0, 0.5, 0.5], ["Ru", "8j", 0.0713, 0.2184, 0.5], ["B", "4g", 0.3786, 0.8786, 0]], "relaxed_in": "r²SCAN", "starting_structure": "a calculated one from the Materials Project"}, "values": {"filled_shells": {"Nb 4d": {"electrons_per_atom": 4.0, "centre_eV": -3.13, "lower_mark_eV": -5.5, "upper_mark_eV": -0.9}, "Ru 4d": {"electrons_per_atom": 7.2, "centre_eV": -3.33, "lower_mark_eV": -5.9, "upper_mark_eV": -1.3}, "B 2p": {"electrons_per_atom": 2.4, "centre_eV": -4.74, "lower_mark_eV": -6.6, "upper_mark_eV": -1.7}}, "states_at_the_fermi_level_per_eV_per_atom": 0.2, "mean_states_per_eV_per_atom_in_ranges_from_the_fermi_level": {"−1.5 to 0 eV": 0.56, "−0.3 to 0 eV": 0.26, "0 to 0.3 eV": 0.15, "0 to 1.5 eV": 0.79}, "shares_at_the_fermi_level_percent": {"Nb 4d": 48, "Ru 4d": 41, "B 2p": 4, "the rest": 6}, "states_at_the_fermi_level_per_eV_per_atom_of_its_element": {"Nb 4d": 0.32, "Ru 4d": 0.16, "B 2p": 0.039}}, "ground_state": {"method": "r²SCAN", "program": "our DFT code", "energy_above_hull_meV_per_atom": 0, "magnetic_order": "none"}, "notes_on_the_results": {"notes": ["Within 1.5 eV of the Fermi level the density of states, per eV and atom and averaged over about 0.1 eV, is highest (1.36) at +0.80 eV. Within 1.5 eV of the Fermi level it is lowest (0.14) at +0.15 eV."]}, "run_times": {"this_property": ["Our DFT code, r²SCAN single point with density of states (20 atoms, 192 k-points, 1,078-point k-mesh for the density of states): 31 s on 16 vCPUs (AMD EPYC)."]}}